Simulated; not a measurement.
{"formula": "Fr2LiPS4", "space_group": "Fddd", "property": "spin–orbit splittings at the band edges", "method": {"name": "r²SCAN with spin–orbit coupling", "program": "dft", "known_error": "In our tests on 11 semiconductors with no atom heavier than tellurium, r²SCAN's split-off energies were typically 5% under the measured ones (in Carrier and Wei, arXiv:cond-mat/0403409), while its gaps are usually too narrow, and its spin splittings have had only one test against measurement (Sakano et al., arXiv:1205.3005)."}, "notes": ["The bands, and so the gap, were made self-consistent with spin–orbit coupling, with no atom moved.", "The crystal has an inversion, which with time reversal keeps every level twofold, so no band's spins are split.", "The remaining notes are on the crystal's structure and ground state.", "Nearly all the compounds of Fr from which the hull is built are copies of like elements' compounds, so a missing competing phase is likelier than usual.", "The gap in r²SCAN+rVV10 is typically 20 to 30% too narrow, by our tests."], "values": {"r²SCAN_gap_without_the_coupling_eV": 3.16, "r²SCAN_gap_with_the_coupling_eV": 3.16, "valence_top_at": "Γ", "conduction_bottom_at": "Γ", "valence_spin_splitting_meV": 0, "valence_spin_splitting_coefficient_α_eV_Å": 0, "conduction_spin_splitting_meV": 0, "conduction_spin_splitting_coefficient_α_eV_Å": 0}, "structure": {"origin_choice": 2, "cell": {"a": 5.835, "b": 13.559, "c": 24.576}, "sites": [["Fr", "16g", 0.125, 0.125, 0.3006], ["Li", "8a", 0.125, 0.125, 0.125], ["P", "8b", 0.125, 0.125, 0.625], ["S", "32h", 0.0821, 0.2888, 0.8271]], "relaxed_in": "r²SCAN+rVV10", "starting_structure": "a guess, made by putting other elements into another crystal's structure, with its cell estimated from like compounds, by learned potentials and a fit to DFT's volumes"}, "ground_state": {"method": "r²SCAN+rVV10", "program": "dft", "energy_above_hull_meV_per_atom": 0, "magnetic_order": "none"}, "notes_on_the_results": {"notes": ["Without the coupling, neither edge is a threefold level that lies clear of the other bands, so no split-off energy is given."]}, "run_times": {"this_property": ["r²SCAN single point, 2 runs (16 atoms): 31 s (20 k-points) and 59 s (80 k-points) on 4 vCPUs (Intel Xeon).", "r²SCAN single point with band energies (16 atoms, 20 k-points, bands at 63 k-points): 17 s on 16 vCPUs (Intel Xeon).", "r²SCAN single point with band energies (16 atoms, 20 k-points, bands at 5 k-points): 38 s on 4 vCPUs (Intel Xeon).", "r²SCAN+SOC single point with band energies (16 atoms, 20 k-points, with a search for the band edges over many further k-points): 12 min on 16 vCPUs (Intel Xeon).", "Together these used 3.5 vCPU-hours."]}}